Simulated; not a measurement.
{"formula": "ScPd2Cu2", "space_group": "C2/m", "property": "plasma frequency and Fermi velocity", "method": {"name": "r²SCAN", "program": "The DFT code and BoltzTraP2 26.3.1", "known_error": "In our tests on 28 metals, its plasma frequencies missed the measured ones by 13% in the median and were mostly too high, most of all in the magnets Fe and FeSn, at 1.7 and 2.6 times the measured."}, "notes": ["BoltzTraP2 interpolated the bands from 779 irreducible k-points. The sums over the Fermi surface are at 300 K, without spin–orbit coupling. The plasma frequency is Drude's, unscreened. All electrons are taken to have one mean free path λ, which isn't calculated. Correlations that make electrons heavier are left out."], "values": {"plasma_frequency_eV": 5.04, "rms_fermi_velocity_1e5_m_per_s": 5.54, "resistivity_times_mean_free_path_1e-16_ohm_m2": 11.1, "lowest_plasma_frequency_eV": 4.69, "highest_plasma_frequency_eV": 5.26, "resistivity_times_mean_free_path_along_best_axis_1e-16_ohm_m2": 9.88, "resistivity_times_mean_free_path_along_worst_axis_1e-16_ohm_m2": 13.0}, "structure": {"cell": {"a": 8.485, "b": 3.898, "c": 6.079, "beta": 133.52}, "sites": [["Sc", "2a", 0, 0, 0], ["Pd", "4i", 0.4149, 0, 0.2124], ["Cu", "4i", 0.1886, 0, 0.5944]], "relaxed_in": "r²SCAN", "starting_structure": "a calculated one from the Alexandria database"}, "ground_state": {"method": "r²SCAN", "program": "dft", "energy_above_hull_meV_per_atom": 116, "magnetic_order": "none"}, "notes_on_the_results": {"notes": ["The plasma frequency is 5.26 eV along b, 5.17 normal to the ab plane and 4.69 along a, with a root mean square of 5.04. On their own k-mesh, these sums have 0.46 states per eV and atom at the Fermi level.", "The resistivity times λ is 9.88 × 10⁻¹⁶ Ω m² along b, 10.8 at 3° from the normal to the ab plane and 13.0 at 3° from a, with a harmonic mean of 11.1."]}, "run_times": {"this_property": ["r²SCAN single point with band energies, 2 runs (5 atoms, 640 k-points): 27 s (bands at 295 k-points) and 27 s (bands at 320 k-points) on 4 vCPUs (Intel Xeon).", "r²SCAN single point with band energies (5 atoms, 640 k-points, bands at 779 k-points): 15 s on 16 vCPUs (Intel Xeon).", "BoltzTraP2, band interpolation and Boltzmann transport, 2 runs (5 atoms, 4 bands): 7 s (295 irreducible k-points) and 7 s (779 irreducible k-points) on 4 vCPUs (AMD EPYC).", "Together these used 8.5 vCPU-minutes."]}}